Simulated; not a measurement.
{"formula": "TlCaNdCl6", "space_group": "P-31c", "property": "refractive index and optical absorption", "method": {"name": "r²SCAN+rVV10 by independent particles, moved to HSE06's gap, without excitons, local fields, phonons or spin–orbit coupling", "program": "our DFT code", "known_error": "We have no test with 4f electrons held in the core, and in our tests on 54 other crystals with direct gaps over 1.2 eV, it missed the refractive index measured below the gap by 3% on average."}, "notes": ["If p, d or f levels of Tl form a band edge, spin–orbit coupling mixes them, which can brighten a weak or forbidden transition, though not one that parity forbids, and can shrink the spread between polarisations. The 4f electrons of Nd are held in the core, so every transition from or to them is missing, and the real crystal can absorb light below these onsets.", "The onsets share the error of HSE06's gap. In our tests on ten halides of Tl or Pb, HSE06 without spin–orbit coupling missed the measured gap by 0.3 eV on average, either way.", "In our tests on five halides of Tl or Pb, HSE06's gap with the coupling was 0.4 to 1.0 eV narrower than the measured one.", "The remaining notes are on the crystal's structure and ground state.", "Nd is calculated as trivalent, with its 4f electrons held in the core, so their moment and levels are left out. Its PAW file is pslibrary's, regenerated with an added f projector that was set by agreement with VASP.", "The gap in r²SCAN+rVV10 is usually too narrow, but the 4f levels that are left out, above all Pr's and Tb's, can really lie inside a wide gap, and make the real one narrower still.", "With spin–orbit coupling a gap in r²SCAN+rVV10 is usually too narrow, so it needn't be nearer the real one than the gap without.", "The ground state's values with spin–orbit coupling are our DFT code's without it, plus the changes that VASP finds in r²SCAN, since our DFT code can't add it with our PAW files that hold 4f electrons in the core."], "caution": "Some of these results are doubtful; see the notes after them.", "structure": {"cell": {"a": 7.187, "c": 12.908}, "sites": [["Tl", "2b", 0, 0, 0], ["Ca", "2c", "1/3", "2/3", 0.25], ["Nd", "2d", "2/3", "1/3", 0.25], ["Cl", "12i", -0.0017, 0.3725, 0.6312]], "relaxed_in": "r²SCAN+rVV10", "starting_structure": "a calculated one from the Alexandria database"}, "values": {"refractive_index_at_long_wavelengths": 1.76, "electronic_permittivity": 3.08, "refractive_index_at_589_nm": 1.79, "refractive_index_at_589_nm_by_polarisation": {"across c": 1.8, "along c": 1.78}, "birefringence_at_long_wavelengths": 0.019, "birefringence_at_589_nm": 0.02, "abbe_number": 31, "onset_of_direct_absorption_at_1_per_μm_eV": 5.41, "onset_above_band_gap_eV": 0.25, "onset_of_direct_absorption_at_10_per_μm_eV": 5.56, "direct_absorption_at_589_nm_per_μm": 0, "efficiency_of_an_ideal_solar_cell_0.5_μm_thick_by_direct_absorption_percent": 0.0}, "ground_state": {"method": "r²SCAN+rVV10", "program": "our DFT code", "energy_above_hull_meV_per_atom": 72, "magnetic_order_without_4f_moments": "none"}, "notes_on_the_results": {"notes": ["Every transition is moved up by 0.67 eV, which makes the least direct gap 5.35 eV, as in HSE06. The band gap in HSE06 is 5.16 eV, and without phonons nothing is absorbed between the two.", "The transition across r²SCAN+rVV10's least direct gap, at Γ, is weak: its Kane energy 2|p|²/m is 0.80 eV, as a mean over polarisations (1.0 across c and 0.30 along c). That is summed over the 3 transitions within about 0.03 eV of the lowest. The first transition at that point whose mean Kane energy is 1 eV or more lies 0.46 eV higher.", "Some polarisation reaches 1 per μm at 5.38 eV, and at 5.49 eV all of them do, a spread of 0.11 eV. By axis, it is first reached at 5.38 eV across c and 5.49 eV along c.", "Up to 12 eV, the mean ε₂, smoothed by 0.1 eV, has 5 peaks, of which the lowest in energy and the most prominent are 2.3 at 5.7 eV, 5.5 at 6.8 eV, 3.6 at 7.6 eV and 3.6 at 8.3 eV.", "Spin–orbit coupling, which is left out, narrows the least direct gap by an estimated 0.26 eV, and may move the onsets by as much.", "The remaining notes are on the crystal's structure and ground state.", "The ground state's band edges weren't searched for again with spin–orbit coupling, so its gap with that may be too wide."]}, "run_times": {"this_property": ["Our DFT code, HSE06 single point with band energies (18 atoms, 12 k-points, bands at 5 k-points): 3.6 min on 16 vCPUs (Intel Xeon).", "Our DFT code, r²SCAN+rVV10 single point with independent-particle optics (18 atoms, 48 k-points, 196 bands, k·p interpolation between the k-points): 77 s on 4 vCPUs (Intel Xeon).", "Our DFT code, r²SCAN+rVV10 single point with independent-particle optics (18 atoms, 48 k-points, 1 k-point for the optics, 75 empty bands): 43 s on 4 vCPUs (Intel Xeon).", "Together these used 66 vCPU-minutes."]}}